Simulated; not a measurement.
{"formula": "C9H9N5O3", "space_group": "Cc", "property": "Bader charges", "method": {"name": "r²SCAN+rVV10, with Bader's analysis of the density", "program": "our DFT code", "known_error": "In our tests on over 100 crystals, our DFT code's and VASP's mean charges of an element differed by 0.01 e in the median, and by about 0.3 e at most, in perchlorates, where our DFT code's match a calculation with all the electrons."}, "notes": ["Sites are numbered by element in the order of the structure's list, and are given only where an element's atoms differ by 0.05 e or more.", "A Bader charge is not an oxidation state: in a salt it's usually smaller, and in an alloy it also counts how the atoms share the space.", "Our own script averages the atoms' charges, and gives any maximum of the density on a bond between two like atoms of a non-metal or metalloid to those atoms.", "The remaining notes are on the crystal's structure and ground state.", "In a crystal of molecules, the gap in r²SCAN+rVV10 was typically 35 to 45% narrower than by G₀W₀ in our tests."], "structure": {"cell": {"a": 6.706, "b": 20.853, "c": 7.221, "beta": 94.86}, "sites": [["C", "4a", 0, 0.0081, 0], ["C", "4a", 0.0303, 0.3364, 0.6808], ["C", "4a", 0.0664, 0.0548, 0.4909], ["C", "4a", 0.114, 0.3583, 0.1535], ["C", "4a", 0.1459, 0.2562, 0.8475], ["C", "4a", 0.1831, 0.4742, 0.0899], ["C", "4a", 0.2486, 0.4106, 0.0892], ["C", "4a", 0.309, 0.4764, 0.5471], ["C", "4a", 0.4395, 0.3963, 0.0377], ["H", "4a", 0.0264, 0.3781, 0.262], ["H", "4a", 0.0345, 0.4849, 0.1298], ["H", "4a", 0.1914, 0.2991, 0.3506], ["H", "4a", 0.1777, 0.2248, 0.9644], ["H", "4a", 0.2162, 0.0656, 0.4548], ["H", "4a", 0.2651, 0.4266, 0.5522], ["H", "4a", 0.3622, 0.1905, 0.5598], ["H", "4a", 0.4528, 0.1198, 0.1412], ["H", "4a", 0.4912, 0.3471, 0.0419], ["O", "4a", 0.0855, 0.115, 0.9986], ["O", "4a", 0.2262, 0.3055, 0.2206], ["O", "4a", 0.2999, 0.0464, 0.909], ["N", "4a", 0.0409, 0.3119, 0.855], ["N", "4a", 0.1233, 0.2984, 0.5725], ["N", "4a", 0.1365, 0.06, 0.966], ["N", "4a", 0.1971, 0.2475, 0.6784], ["N", "4a", 0.4593, 0.1584, 0.505]], "relaxed_in": "r²SCAN+rVV10", "starting_structure": "a measured one from the Crystallography Open Database"}, "values": {"mean_charges_e": {"C": 0.36, "H": 0.22, "O": -0.74, "N": -0.59}, "charges_of_unlike_sites_e": {"C1": 0.22, "C2": 1.08, "C3": 0.0, "C4": 0.9, "C5": 1.07, "C6": -0.01, "C7": -0.03, "C8": 0.01, "C9": -0.01, "H1": 0.07, "H2": 0.08, "H3": 0.63, "H4": 0.19, "H5": 0.12, "H6": 0.11, "H7": 0.48, "H8": 0.15, "H9": 0.11, "O1": -0.48, "O2": -1.2, "O3": -0.52, "N1": -0.99, "N2": -0.81, "N3": 0.34, "N4": -0.79, "N5": -0.71}, "mean_basin_volumes_Å3": {"C": 9.6, "H": 5.1, "O": 16.7, "N": 12.2}}, "ground_state": {"method": "r²SCAN+rVV10", "program": "our DFT code", "energy_above_hull_meV_per_atom": 399, "magnetic_order": "none"}, "notes_on_the_results": {"notes": ["The basins leave out 3% of the cell, where the density is under 0.001 electrons per bohr³."]}, "run_times": {"this_property": ["Our DFT code, r²SCAN+rVV10 single point with Bader charges (52 atoms, 80 k-points): 42 s on 16 vCPUs (AMD EPYC)."]}}